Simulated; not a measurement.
{"formula": "C11H8Br3HgN3O", "space_group": "C2/m", "property": "orbital make-up of the electronic states", "method": {"name": "r²SCAN+rVV10, with Löwdin's projections of the states", "program": "our DFT code", "known_error": "In our tests on 61 crystals, our DFT code and VASP agreed within 0.05 eV on a centre and 1 point on a share nine times in ten, but another choice of orbitals often changes a share by 10 to 60% of itself, and typically moves a centre by 0.1 eV, or by 0.3 for an early metal's d and 0.7 for a metal's p."}, "notes": ["Our DFT code projects the states on free atoms' orbitals, made orthogonal by Löwdin's method, and our own script averages over energy, so counts and shares are approximate.", "A shell's centre is the mean energy of the middle 80% of its filled states, over all its element's atoms, and its marks are the means around their 10% and 90% points. Its count includes its share of the bonds, so a formally empty shell has one too.", "What a shell has below the lowest energy that is counted, as in the 2s bands of N, O and F, is left out, so its count can be short.", "Energies are from the valence-band top, and states are counted down to −12 eV, or −17 for Hg 5d. A shell may have gaps between its marks, so its centre is a mean and needn't be a level. Weight in a distant band can pull a mark far out, and the centre too.", "The shares of the highest filled and the lowest empty state are means over any states that are degenerate with them. Those within 0.3 eV can differ, since a flatter band nearby can outweigh that state.", "The rest of the states lies in shells that aren't named, such as most elements' outer s, or in no orbital, as between the atoms. At the lowest empty state it is so large that the named shells are a poor description. Most metals' empty p shells aren't projected on, so their neighbours' counts and shares take in part of that weight.", "These states are calculated without spin–orbit coupling, which would split Br 4p and Hg 5d.", "The remaining notes are on the crystal's structure and ground state.", "In a crystal of molecules, the gap in r²SCAN+rVV10 was typically 35 to 45% narrower than by G₀W₀ in our tests."], "structure": {"cell": {"a": 13.256, "b": 6.418, "c": 17.012, "beta": 103.19}, "sites": [["Hg", "4i", 0.1529, 0, 0.4579], ["C", "4i", 0.135, 0, 0.8563], ["C", "4i", 0.1457, 0, 0.9394], ["C", "4i", 0.1985, 0, 0.1228], ["C", "4i", 0.197, 0, 0.2698], ["C", "4i", 0.2205, 0, 0.8216], ["C", "4i", 0.2454, 0, 0.9895], ["C", "4i", 0.2537, 0, 0.2104], ["C", "4i", 0.3185, 0, 0.8728], ["C", "4i", 0.3323, 0, 0.9558], ["C", "4i", 0.3487, 0, 0.3666], ["C", "4i", 0.4044, 0, 0.3065], ["O", "4i", 0.1039, 0, 0.1024], ["N", "4i", 0.2458, 0, 0.3478], ["N", "4i", 0.2656, 0, 0.0734], ["N", "4i", 0.3572, 0, 0.2292], ["H", "4i", 0.0576, 0, 0.8179], ["H", "4i", 0.0781, 0, 0.9647], ["H", "4i", 0.1131, 0, 0.2546], ["H", "4i", 0.2114, 0, 0.7567], ["H", "4i", 0.3413, 0, 0.1031], ["H", "4i", 0.3871, 0, 0.4301], ["H", "4i", 0.4093, 0, 0.9949], ["H", "4i", 0.4884, 0, 0.3219], ["Br", "4i", 0.0284, 0, 0.6208], ["Br", "4i", 0.3098, 0, 0.5729], ["Br", "4i", 0.4381, 0, 0.8291]], "relaxed_in": "r²SCAN+rVV10", "starting_structure": "a measured one from the Crystallography Open Database"}, "values": {"filled_shells": {"Hg 5d": {"electrons_per_atom": 9.9, "centre_eV": -6.57, "lower_mark_eV": -7.2, "upper_mark_eV": -5.2}, "C 2p": {"electrons_per_atom": 2.6, "centre_eV": -5.19, "lower_mark_eV": -9.2, "upper_mark_eV": -1.2}, "O 2p": {"electrons_per_atom": 4.6, "centre_eV": -3.12, "lower_mark_eV": -6.5, "upper_mark_eV": -0.7}, "N 2p": {"electrons_per_atom": 3.4, "centre_eV": -5.09, "lower_mark_eV": -9.6, "upper_mark_eV": -1.3}, "H 1s": {"electrons_per_atom": 0.6, "centre_eV": -6.25, "lower_mark_eV": -9.4, "upper_mark_eV": -3.4}, "Br 4p": {"electrons_per_atom": 5.4, "centre_eV": -2.39, "lower_mark_eV": -5.0, "upper_mark_eV": -1.3}}, "shares_within_0.3_eV_of_the_valence_band_top_percent": {"C 2p": 66, "N 2p": 18, "O 2p": 9, "Br 4p": 6, "the rest": 1}, "shares_within_0.3_eV_of_the_conduction_band_bottom_percent": {"N 2p": 36, "C 2p": 34, "Br 4p": 8, "O 2p": 4, "Hg 5d": 1, "the rest": 16}, "shares_of_the_highest_filled_state_percent": {"C 2p": 74, "N 2p": 14, "O 2p": 7, "Br 4p": 5, "the rest": 1}, "shares_of_the_lowest_empty_state_percent": {"Br 4p": 34, "H 1s": 3, "Hg 5d": 3, "N 2p": 2, "C 2p": 1, "the rest": 56}}, "ground_state": {"method": "r²SCAN+rVV10", "program": "our DFT code", "energy_above_hull_meV_per_atom": 271, "magnetic_order": "none"}, "run_times": {"this_property": ["Our DFT code, r²SCAN+rVV10 single point with density of states (54 atoms, 75 k-points, 400-point k-mesh for the density of states): 2.9 min on 16 vCPUs (Intel Xeon)."]}}